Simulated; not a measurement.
{"fragment": "H2", "formula": "H2", "covered_by": "H*, 8 in the cell, or 7.9 a nm²", "face": "Ru(0001)", "about": "Part of a network of reactions for the thermal atomic layer deposition of Ru on itself. The slab was cut from the crystal at rev-vdW-DF2's lattice (a = 2.711, c = 4.276 Å), and is 6.4 Å thick, with its lowest 50% of atoms held. In rev-vdW-DF2's tests of this slab with Cl, CO and an adatom, a finer k-mesh than the energies' moved an energy of adsorption by up to 0.01 eV (0.5%), a wider cell (where the site was the same) by 0.01 eV (0.6%), and more held layers by 0.07 eV (3.3%), where the percentages are of those energies' mean size.", "method": "Plane-wave PAW DFT in our DFT code. rev-vdW-DF2 made the structures and vibrations, from starts that learned potentials proposed, and r²SCAN+rVV10, optB88-vdW and RPBE are single points on those structures. optB88-vdW is close kin to rev-vdW-DF2, so their agreement shows little. RPBE has no dispersion, so it binds large fragments too weakly, to the slab and to each other. A star marks what is adsorbed. Energies are electronic, with no zero-point energy unless they say so. PET-MAD ran with D3 dispersion. The slab is Ru64, with its lowest 32 atoms held, in a cell of 1.02 nm² by 22.5 Å, with a dipole correction. Its k-mesh is 2×2 shifted for structures and 3×3 shifted for energies, which are extrapolated from a Gaussian smearing of 0.2 eV. Each energy had a search for lower electronic states. rev-vdW-DF2's also tested for a magnet, and the other methods have spin only where it found one. In a bond or a structure the slab's atoms are marked (s) and the layer's (l), and z is from the slab's highest atom under the layer alone. Atoms count as bonded within 1.22 times the sum of their covalent radii plus 0.1 Å, and hollows of different stacking aren't told apart. Wavenumbers are with the slab held still, so by the reduced mass the stretch of a bond to one of its atoms is too low, by up to about half where that atom is much the lighter. The layer is held still too, so the stretch of a heavy atom's bond to one of its light atoms can be several times too low. The layer's copies are spectators, and whatever the equation names is added to them. Every structure has that same count, which stay whole on the slab but are arranged anew, and its energy is taken against the layer alone, as its own search arranged it, which needn't be the lowest way. What is added can squeeze the spectators into the rest of a small cell, which can cost more than on a wide face at this coverage. Only a metal atom that is added, bare or in a complex, may bond to spectators, and not if one of its ligands is their like. Any other bond to one counts as another species, and so as another step. Whether such a layer would form, or last at a process's temperature, isn't tested here.", "the_layer_alone_in_rev-vdW-DF2": {"copies_by_their_bonds": {"H to 3 Ru": 8}}, "known_errors": ["Against 9 binding energies of H, O and small molecules on Ru, Rh and Ir, derived from measurements, the mean absolute error was 0.33 eV (29% of the mean size) in rev-vdW-DF2, 0.49 (43%) in r²SCAN+rVV10, 0.33 (29%) in optB88-vdW and 0.29 (25%) in RPBE. In rev-vdW-DF2, all of them were too strong. RPBE's error is mostly that of NH₃ and two alkanes, which it binds too weakly or not at all. In rev-vdW-DF2, 7 differences between them of over 0.2 eV (0.61 on average) were 25% off, and 100% had the right sign. So rev-vdW-DF2 missed our pass mark (0.2 eV and 25%, with differences under 50% off and 85% right in sign). Trends between faces are barely tested. No measured case had a halogen, a precursor or a large ligand, or was on Mo or a compound.", "That check is of clean faces. Among spectators only two values were checked, water's binding among O on Ru and CO's barrier to burning among O on Rh (with 0.44 of a layer, against the measured 0.5), and the mean absolute error was 0.18 eV (20% of the mean size) in rev-vdW-DF2, 0.33 (37%) in r²SCAN+rVV10, 0.18 (21%) in optB88-vdW and 0.27 (30%) in RPBE. These are too few for a pass.", "A lower arrangement may exist. A fragment that is no step's reactant has seldom had such a start.", "Of 161 random states and tops on covered faces, a search twice as long from another seed found one lower by over 0.1 eV for 29 (18%), by 1.12 eV at most, and only a higher one for 25. It found one for 1 of the 2 that had none.", "In 14 random cases with no spin in the narrower cells, VASP's r²SCAN+rVV10 gave the saddles' heights over their two ends within 0.008 eV of this program's on average (1.0% of their mean size), and 0.04 eV at worst."], "search": "The learned potential PET-MAD relaxed 56 starts, and then 32 changes to the lowest. The starts brought the free molecule down onto the layer or into a hole in it, or took its poses from the clean face, so a lower form may lie behind a barrier. Some were set aside, as it left the surface (35 starts); it broke up (1 start). Another learned potential relaxed the lowest again. DFT relaxed 6 of the proposed structures.", "reaction": "H2(g) → H2*", "its_energy_eV": {"covered": {"rev-vdW-DF2": -0.53, "r²SCAN+rVV10": -0.68, "optB88-vdW": -0.45, "RPBE": -0.28, "range": "0.40 eV, 82% of their mean size (0.23 eV without RPBE)", "signs": "agree"}, "clean": {"rev-vdW-DF2": -0.52, "r²SCAN+rVV10": -0.69, "optB88-vdW": -0.44, "RPBE": -0.28}}, "rise_from_the_clean_face_eV": {"rev-vdW-DF2": 0.0, "r²SCAN+rVV10": 0.01, "optB88-vdW": -0.01, "RPBE": 0.01, "range": "0.02 eV, of values near zero (0.02 eV without RPBE)", "signs": "too near zero to tell"}, "entrance": "PET-MAD pressed the molecule through the layer onto the slab and lifted it off in several ways, and DFT relaxed only the highest point of the lowest one or two, with the height of its centre held and springs that keep its bonds from stretching far, which can raise it. A point whose layer then moved by over 0.8 Å is passed over, so the easiest way in may be lower. It lay 2.7 Å from the slab, and at 0.06 eV against the free molecule in rev-vdW-DF2. So no clear barrier over the gas was seen, but the potential may hide one further in.", "in_rev-vdW-DF2": {"bonded": "H to 1 Ru (×2)", "bonded_on_the_clean_face": "H to 1 Ru (×2)", "bonds_to_the_slab_Å": {"H1–Ru(s)": [1.75], "H2–Ru(s)": [1.75]}, "own_bonds_Å": {"H1–H2": 0.9}, "bader_charge_e": -0.03, "bader_charges_e": {"H1": -0.01, "H2": -0.01}, "work_function_eV": {"the_layer_alone": 5.29, "with_it": 5.1}, "wavenumbers_cm-1": "170 308 368 899 1664 2466", "to_the_nearest_spectators_Å": ["H1–H(l) 2.83", "H2–H(l) 2.88", "H2–H(l) 3.17"], "structure_Å": "H1 0.00 0.00 1.69; H2 0.51 -0.74 1.69; Ru(s) 0.24 -0.38 -0.01; H(l) -2.49 1.16 1.00; H(l) 0.22 -3.52 1.01; H(l) 2.93 1.19 1.02"}, "doubts": ["Some of these results are doubtful; see the notes after them."], "notes_on_the_results": {"doubts": ["On PET-MAD 9 of 40 starts of H2* on the clean face broke up, so it may split as it lands. Its state is only the lowest that stayed whole."]}, "run_times": ["a search for a fragment's layers with the learned potential PET-MAD (88 atoms): 776 s on 16 vCPUs (AMD EPYC).", "anneals by molecular dynamics, and relaxations with a learned potential, and not DFT (72 atoms): 95 s on one shared H100.", "relaxations with a learned potential, and not DFT, 2 runs (72 to 74 atoms): 1 to 2 s each on one shared H100.", "rev-vdW-DF2 relaxation of a slab in our DFT code, 10 runs (72 to 74 atoms): 27 to 150 s each on 16 vCPUs (AMD EPYC, Intel Xeon).", "rev-vdW-DF2 single point on a slab in our DFT code, with a search for lower electronic states, 4 runs (72 to 74 atoms): 16 to 199 s each on 16 vCPUs (AMD EPYC).", "a search for a fragment's poses with the learned potential PET-MAD (66 atoms): 158 s on 16 vCPUs (AMD EPYC).", "a search for a fragment's poses among spectators with the learned potential PET-MAD, 2 runs (74 atoms): 189 to 551 s each on 16 vCPUs (AMD EPYC, Intel Xeon).", "r²SCAN+rVV10 single point on a slab in our DFT code, with a search for lower electronic states, 3 runs (72 to 74 atoms): 83 to 102 s each on 16 vCPUs (AMD EPYC).", "optB88-vdW single point on a slab in our DFT code, with a search for lower electronic states, 3 runs (72 to 74 atoms): 29 to 33 s each on 16 vCPUs (AMD EPYC).", "RPBE single point on a slab in our DFT code, with a search for lower electronic states, 3 runs (72 to 74 atoms): 23 to 32 s each on 16 vCPUs (AMD EPYC).", "rev-vdW-DF2 force constants of an adsorbate by finite differences in our DFT code (74 atoms): 133 s on 16 vCPUs (AMD EPYC).", "rev-vdW-DF2 relaxation with a molecule's height held in our DFT code, with the learned potential PET-MAD choosing the steps, 2 runs (74 atoms): 33 to 55 s each on 16 vCPUs (AMD EPYC)."]}